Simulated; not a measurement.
{"material": "amorphous In₃₉Zn₃₂Sn₂₉ oxide", "nominal_atomic_percent": {"In": 15.69, "O": 59.76, "Sn": 11.67, "Zn": 12.88}, "how_its_cells_were_made": "The learned potential PET-MAD-S 1.6 cooled 6 melts of about 102 atoms (starting temperature 3100 to 4000 K) at 69 to 230 K/ps, with its pressure corrected to DFT's, to 45% of their starting temperature, and then to 300 K in a few ps. VASP, in r²SCAN+rVV10 without spin, then relaxed each glass's atoms and volume at 0 K. Springs kept the hot anions from pairing. So fast a quench leaves more disorder than a real glass has, and the composition may really crystallise or unmix.", "cell": "Number 2 of 6. One cell's values scatter about the glass's.", "atoms_in_the_cell": {"In": 16, "O": 61, "Sn": 12, "Zn": 13}, "structure": {"method": "A learned potential's quench, last relaxed in r²SCAN+rVV10 by our DFT code.", "cubic_cell_side_angstrom": 11.013, "positions_angstrom": {"In": [[9.71, 8.58, 10.67], [1.18, 10.17, 9.15], [0.11, 7.14, 7.95], [4.17, 1.9, 8.94], [5.88, 7.79, 0.56], [10.82, 1.57, 3.02], [0.77, 3.92, 5.33], [4.78, 6.18, 5.65], [0.5, 10.44, 5.54], [3.75, 10.11, 5.91], [8.83, 9.75, 7.56], [3.64, 8.05, 3.02], [9.13, 6.71, 5.25], [6.3, 0.95, 6.84], [7.98, 6.35, 9.07], [6.81, 9.01, 4.5]], "O": [[1.92, 8.15, 9.0], [4.15, 8.55, 10.42], [0.29, 1.54, 5.03], [3.74, 4.27, 2.14], [8.82, 0.57, 8.99], [5.71, 1.63, 4.82], [0.65, 9.39, 0.07], [0.47, 3.74, 3.31], [8.94, 7.17, 7.3], [2.78, 9.31, 1.63], [0.87, 5.29, 8.69], [1.55, 6.25, 0.5], [10.01, 6.61, 9.81], [2.28, 10.24, 4.48], [10.27, 3.26, 9.74], [5.84, 6.74, 8.5], [0.09, 5.91, 5.71], [9.76, 7.97, 1.71], [4.78, 3.39, 10.56], [4.78, 9.26, 4.27], [9.55, 10.9, 6.06], [5.41, 4.36, 4.81], [10.62, 10.45, 3.09], [10.58, 3.15, 6.96], [6.06, 9.99, 0.47], [9.75, 2.28, 1.47], [1.59, 1.1, 1.93], [7.47, 1.76, 10.93], [4.95, 3.34, 7.52], [6.94, 10.01, 6.43], [2.6, 3.97, 6.21], [4.44, 0.6, 1.99], [3.26, 6.43, 7.05], [10.4, 9.1, 8.72], [7.7, 2.43, 6.55], [0.38, 0.99, 10.11], [3.72, 5.65, 9.6], [4.26, 6.81, 1.44], [7.06, 8.04, 2.42], [7.77, 7.31, 10.95], [1.06, 0.45, 7.53], [5.81, 0.62, 8.89], [2.34, 2.87, 8.89], [4.42, 9.0, 7.46], [6.61, 5.34, 1.4], [8.96, 2.73, 4.14], [1.65, 3.73, 0.42], [7.48, 9.1, 9.03], [9.62, 5.06, 1.02], [8.85, 10.42, 0.49], [8.63, 5.56, 3.59], [7.21, 4.5, 9.68], [6.54, 7.23, 5.68], [8.9, 8.59, 4.42], [6.52, 2.89, 2.33], [3.04, 0.43, 10.2], [4.06, 0.98, 6.78], [7.47, 10.74, 3.34], [3.14, 6.64, 4.36], [2.96, 2.31, 4.13], [0.81, 8.51, 6.35]], "Sn": [[8.87, 9.58, 2.55], [7.22, 10.84, 10.08], [4.1, 10.39, 0.47], [9.5, 1.57, 10.69], [0.1, 5.01, 10.6], [3.82, 7.53, 8.67], [9.44, 1.86, 5.89], [4.15, 2.79, 5.63], [3.25, 5.11, 0.45], [6.63, 3.53, 0.38], [8.33, 6.47, 1.79], [0.54, 2.23, 8.43]], "Zn": [[1.86, 1.84, 0.13], [5.48, 4.54, 2.85], [1.74, 7.05, 5.57], [7.08, 3.06, 4.55], [6.14, 1.02, 2.83], [6.32, 8.38, 7.42], [5.44, 4.7, 8.83], [0.98, 10.19, 1.75], [9.62, 4.03, 2.69], [2.58, 4.71, 8.03], [3.03, 0.6, 3.28], [2.21, 3.33, 2.64], [2.04, 8.01, 0.07]]}}, "density": {"method": "The volume that VASP's r²SCAN+rVV10 gave after the learned potential's quench.", "known_error": "It was 4% from the measured density (root mean square) in 45 oxide glasses and dense films.", "g_per_cm3": 6.32}, "thermal_conductivity": {"method": "Calculated by the harmonic theory of Allen and Feldman, in r²SCAN+rVV10 without spin, by our plane-wave PAW DFT code. That relaxed the cell's atoms again at its volume, to 0.003 eV/Å, and found its force constants by perturbation theory, at 500 eV and Γ. They were interpolated to 4×4×4 wavevectors, with the long-ranged forces of the Born charges. A mode's diffusivity sums its couplings to the others by the heat flux, and we gave that sum's delta function a Gaussian's standard deviation of 0.97 meV, which is four spacings of the lower half of the modes. The modes have Bose–Einstein statistics, and the structure is frozen at every temperature. Anharmonicity, the long free paths of sound waves, any electrons' heat and a film's interfaces are left out.", "known_error": "It usually reads low, and it failed its check on films. For about 55 bulk oxide glasses at room temperature, it gave a median 0.8 of the measured value, and 0.65 to 1.1 for eight in ten. About a quarter of those were measured as diffusivities, which we multiplied by our own heat capacities. For 19 oxide and nitride films the median was 0.8 too, but that range was 0.5 to 1.6, and it predicted the changes between one laboratory's films no better than assuming none. In–Zn and In–Ga–Zn oxides read 0.45 to 0.75, and no oxide of Hf or Zr could be checked. Other temperatures are nearly unchecked, and the cold values can be much lower still, as Si₃N₄'s was at 100 K.", "at_300_k_w_per_m_k": 0.744, "along_x_y_and_z_at_300_k_w_per_m_k": [0.737, 0.718, 0.778], "by_temperature_w_per_m_k": {"100 K": 0.43, "150 K": 0.555, "200 K": 0.643, "250 K": 0.703, "300 K": 0.744, "400 K": 0.794, "500 K": 0.822, "600 K": 0.837}}, "dielectric_response": {"method": "Perturbation theory in r²SCAN+rVV10 by our DFT code, on a shifted 2×2×2 mesh, with the ions' part from the harmonic modes at Γ. One soft mode can dominate that part in a cell.", "known_error": "These weren't themselves checked against measurements. In 356 oxide cells both constants were a median 2% above those of a method in VASP, whose static constant erred by about 25% against measured oxides. That one was 1.6 to 1.8 times too high for five of nine films with much La or Zr, and only 0.4 to 0.6 of the four highest measured constants, those of Nb₂O₅, SrTa₂O₆, LaLuO₃ and a bismuth borate.", "electronic_dielectric_constant": 4.37, "static_dielectric_constant": 19.0, "mean_born_charges_e": {"In": 3.23, "O": -2.09, "Sn": 3.96, "Zn": 2.17}}, "notes_on_the_results": {"remarks": ["1 of the 6 melts showed Bragg peaks at first, and ended amorphous only when cooled again, faster."]}, "run_times": ["r²SCAN+rVV10 relaxation, perturbation theory with a field and Allen–Feldman sums in our DFT code (102 atoms): 647 s on 16 vCPUs (AMD EPYC)."]}